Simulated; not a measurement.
{"formula": "NaRhO2", "space_group": "R-3m", "property": "point defect", "of": {"defect": "Rh vacancy"}, "method": {"name": "HSE06 supercell at one k-point, with the atoms held where r²SCAN left them after a search in PBEsol, and corrected for its size", "program": "VASP 6.6.1, with our DFT code for the band gap and the permittivities, and pydefect 0.10.1 for the correction"}, "notes": ["Charges from +3 to −3 were calculated, in a supercell of 80 atoms whose images lie 10.3 Å apart. There, at one mean-value k-point, away from Γ, VASP relaxed 42 defect structures with PBEsol, and then, with r²SCAN, the best at each charge that the defect held. A relaxation stops, often at its first step in the second functional, once it is predicted to gain under 4 meV more in the first or 8 meV in the second, and that gain is counted. One that runs out of steps may have up to 50 meV left. The size correction (after Kumagai and Oba) uses a static permittivity of 6.0 to 11.0 by axis.", "VASP then ran HSE06 on six of the defect's structures and on the perfect cell, with the atoms held. Those are the states that were stable in r²SCAN or might become so, and the hybrid hasn't tested any other charge. The valence-band top is the perfect cell's highest level, moved by r²SCAN's step from its k-point to the true top, and the gap of 3.2 eV is HSE06's by our DFT code.", "The remaining notes are on the crystal's structure and ground state.", "In our tests on compounds of Rh, Ir, Pd, Pt or Au with oxygen or a halogen, the gap in r²SCAN was typically 30 to 50% narrower than HSE06's, which may itself be too wide."], "caution": "Some of these results are doubtful; see the notes after them.", "structure": {"cell": {"a": 3.116, "c": 15.318}, "sites": [["Na", "3a", 0, 0, 0], ["Rh", "3b", 0, 0, 0.5], ["O", "6c", 0, 0, 0.2337]], "relaxed_in": "r²SCAN", "starting_structure": "a measured one from the Crystallography Open Database"}, "values": {"stable_charges": null, "transition_levels": null}, "ground_state": {"method": "r²SCAN", "program": "our DFT code", "energy_above_hull_meV_per_atom": 0, "magnetic_order": "none"}, "notes_on_the_results": {"notes": ["Its levels in HSE06 aren't settled, since not every run finished soundly.", "Counting from the valence-band top, the study from r²SCAN's energies, in the same gap, has (0/−1) at 1.67 eV; (−1/−2) at 2.15 eV; (−2/−3) at 2.69 eV.", "These further numbers aren't settled. By HSE06's own states, at 0, −1, −2 and −3, (0/−1) lies 1.41 eV above the valence-band top, (−1/−2) lies 1.53 eV below the conduction-band bottom and (−2/−3) lies 1.02 eV below the conduction-band bottom."], "on_the_method": {"known_error": "This sort of defect wasn't checked systematically, but donors' levels deeper than 0.1 eV were 0.3 eV from measured ones on average, and anion vacancies' 0.5 eV."}}, "run_times": {"this_property": ["Our DFT code, r²SCAN single point (4 atoms, 256 k-points): 4 s on 4 vCPUs (Intel Xeon).", "Our DFT code, HSE06 single point with band energies (4 atoms, 256 k-points, bands at 3 k-points): 19 s on 16 vCPUs (Intel Xeon).", "Our DFT code, r²SCAN single point with band energies (4 atoms, 500 k-points, bands at 4 k-points): 5 s on 4 vCPUs (Intel Xeon).", "Our DFT code, r²SCAN DFPT Γ-point phonons, permittivity and Born charges with their ground state (4 atoms, 432 k-points, further k-points of its own for the field's response): 22 s on 4 vCPUs (AMD EPYC).", "pydefect, finite-size charge corrections, 54 runs: 2 to 6 s each on 4 vCPUs, summing to 2.8 min.", "Its runs, timed or not, include those on the perfect crystal, and the semilocal search for the defect's structures."]}}